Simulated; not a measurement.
{"series": "dissociative adsorption, as the site changes (reaction: SiHCl₃(g) → SiHCl₂* + Cl*; crystal: Si; face: (110); cover of the other sites: H)", "what_changes": "the site", "about": "These values are gathered from the members' own records, and the series may have further members that aren't given here. A pair of members is compared in the methods that have both. The methods disagree on it if two put it in opposite orders, each by more than any stated margin, and it's otherwise too close to tell if one is within that margin. Signs are counted likewise. A percentage is null where the mean size is within the margin. Agreement between methods doesn't show that they're right.", "quantities": [{"quantity": "the barrier from the lowest earlier minimum on the surface to the saddle, in eV", "methods_and_checks": [{"for": ["at two bonded surface atoms (bare Si and bare Si)"], "about": "Plane-wave PAW DFT on slabs in the DFT code, with no zero-point terms. A learned potential proposed the structures, r²SCAN+rVV10 converged them, and any other method is a single point on those. This sort of step missed our check against measurements. Against 3 measured activation energies of hydrides' and HCl's sticking on Si(001) and Ge(001), with zero-point terms added and the lowest of our mechanisms for each, r²SCAN+rVV10 was off by 0.33 eV on average (98% of their mean size), and too low in each. On the same structures the error was 0.26 eV (77%) in HSE06-D3(BJ), 0.21 eV (62%) in rev-vdW-DF2, 0.19 eV (57%) in RPBE. An apparent activation energy of sticking is only a rough measure of the saddle's energy from the gas. RPBE has no dispersion term, so can put a state that dispersion binds, as it does a large adsorbed molecule, far too high. The methods' agreement is therefore also counted without it. A value “on a cluster” is a hybrid's on the slab, corrected to the named method on a cluster that is cut from it, and so isn't independent of that hybrid's."}, {"for": ["at two top atoms that face each other across a trough (bare Si and bare Si)"], "about": "Plane-wave PAW DFT on slabs in the DFT code, with no zero-point terms. A learned potential proposed the structures, r²SCAN+rVV10 converged them, and any other method is a single point on those. This sort of step missed our check against measurements. Against 3 measured activation energies of hydrides' and HCl's sticking on Si(001) and Ge(001), with zero-point terms added and the lowest of our mechanisms for each, r²SCAN+rVV10 was off by 0.33 eV on average (98% of their mean size), and too low in each. On the same structures the error was 0.26 eV (77%) in HSE06-D3(BJ), 0.21 eV (62%) in rev-vdW-DF2, 0.19 eV (57%) in RPBE. An apparent activation energy of sticking is only a rough measure of the saddle's energy from the gas. RPBE has no dispersion term, so can put a state that dispersion binds, as it does a large adsorbed molecule, far too high. The methods' agreement is therefore also counted without it."}], "members": [{"member": "at two bonded surface atoms (bare Si and bare Si)", "r²SCAN+rVV10": 0.19, "CCSD(T) on a cluster": 0.28, "HSE06-D3(BJ)": 0.18, "rev-vdW-DF2": 0.2, "RPBE": 0.34, "ωB97M-V on a cluster": 0.23}, {"member": "at two top atoms that face each other across a trough (bare Si and bare Si)", "r²SCAN+rVV10": 0.37, "HSE06-D3(BJ)": 0.28, "rev-vdW-DF2": 0.13, "RPBE": 0.47}], "agreement": {"margin": 0.03, "all methods but CCSD(T) on a cluster and RPBE and ωB97M-V on a cluster": {"on_each_member's_sign": {"agree": 2, "disagree": 0}, "on_each_pair's_order": {"agree": 0, "disagree": 1}}, "all methods": {"on_each_member's_sign": {"agree": 2, "disagree": 0}, "on_each_pair's_order": {"agree": 0, "disagree": 1}}, "HSE06-D3(BJ) against r²SCAN+rVV10": {"on_each_member's_sign": {"agree": 2, "disagree": 0}, "on_each_pair's_order": {"agree": 1, "disagree": 0}, "mean_difference": -0.05, "mean_absolute_difference_as_percent_of_the_mean_size": 17.9, "mean_absolute_difference_in_changes_between_members_as_percent_of_their_mean_size": 44.4}, "rev-vdW-DF2 against r²SCAN+rVV10": {"on_each_member's_sign": {"agree": 2, "disagree": 0}, "on_each_pair's_order": {"agree": 0, "disagree": 1}, "mean_difference": -0.115, "mean_absolute_difference_as_percent_of_the_mean_size": 44.6, "mean_absolute_difference_in_changes_between_members_as_percent_of_their_mean_size": 138.9}, "RPBE against r²SCAN+rVV10": {"on_each_member's_sign": {"agree": 2, "disagree": 0}, "on_each_pair's_order": {"agree": 1, "disagree": 0}, "mean_difference": 0.125, "mean_absolute_difference_as_percent_of_the_mean_size": 44.6, "mean_absolute_difference_in_changes_between_members_as_percent_of_their_mean_size": 27.8}}}, {"quantity": "the largest rise on the whole way from the reactants to the products, any desorption included, in eV", "methods_and_checks": [{"for": ["at two bonded surface atoms (bare Si and bare Si)"], "about": "Plane-wave PAW DFT on slabs in the DFT code, with no zero-point terms. A learned potential proposed the structures, r²SCAN+rVV10 converged them, and any other method is a single point on those. This sort of step missed our check against measurements. Against 3 measured activation energies of hydrides' and HCl's sticking on Si(001) and Ge(001), with zero-point terms added and the lowest of our mechanisms for each, r²SCAN+rVV10 was off by 0.33 eV on average (98% of their mean size), and too low in each. On the same structures the error was 0.26 eV (77%) in HSE06-D3(BJ), 0.21 eV (62%) in rev-vdW-DF2, 0.19 eV (57%) in RPBE. An apparent activation energy of sticking is only a rough measure of the saddle's energy from the gas. RPBE has no dispersion term, so can put a state that dispersion binds, as it does a large adsorbed molecule, far too high. The methods' agreement is therefore also counted without it. A value “on a cluster” is a hybrid's on the slab, corrected to the named method on a cluster that is cut from it, and so isn't independent of that hybrid's."}, {"for": ["at two top atoms that face each other across a trough (bare Si and bare Si)"], "about": "Plane-wave PAW DFT on slabs in the DFT code, with no zero-point terms. A learned potential proposed the structures, r²SCAN+rVV10 converged them, and any other method is a single point on those. This sort of step missed our check against measurements. Against 3 measured activation energies of hydrides' and HCl's sticking on Si(001) and Ge(001), with zero-point terms added and the lowest of our mechanisms for each, r²SCAN+rVV10 was off by 0.33 eV on average (98% of their mean size), and too low in each. On the same structures the error was 0.26 eV (77%) in HSE06-D3(BJ), 0.21 eV (62%) in rev-vdW-DF2, 0.19 eV (57%) in RPBE. An apparent activation energy of sticking is only a rough measure of the saddle's energy from the gas. RPBE has no dispersion term, so can put a state that dispersion binds, as it does a large adsorbed molecule, far too high. The methods' agreement is therefore also counted without it."}], "members": [{"member": "at two bonded surface atoms (bare Si and bare Si)", "r²SCAN+rVV10": 0.19, "CCSD(T) on a cluster": 0.28, "HSE06-D3(BJ)": 0.18, "rev-vdW-DF2": 0.2, "RPBE": 0.56, "ωB97M-V on a cluster": 0.23}, {"member": "at two top atoms that face each other across a trough (bare Si and bare Si)", "r²SCAN+rVV10": 0.37, "HSE06-D3(BJ)": 0.28, "rev-vdW-DF2": 0.13, "RPBE": 0.63}], "agreement": {"margin": 0.03, "all methods but CCSD(T) on a cluster and RPBE and ωB97M-V on a cluster": {"on_each_member's_sign": {"agree": 2, "disagree": 0}, "on_each_pair's_order": {"agree": 0, "disagree": 1}}, "all methods": {"on_each_member's_sign": {"agree": 2, "disagree": 0}, "on_each_pair's_order": {"agree": 0, "disagree": 1}}, "HSE06-D3(BJ) against r²SCAN+rVV10": {"on_each_member's_sign": {"agree": 2, "disagree": 0}, "on_each_pair's_order": {"agree": 1, "disagree": 0}, "mean_difference": -0.05, "mean_absolute_difference_as_percent_of_the_mean_size": 17.9, "mean_absolute_difference_in_changes_between_members_as_percent_of_their_mean_size": 44.4}, "rev-vdW-DF2 against r²SCAN+rVV10": {"on_each_member's_sign": {"agree": 2, "disagree": 0}, "on_each_pair's_order": {"agree": 0, "disagree": 1}, "mean_difference": -0.115, "mean_absolute_difference_as_percent_of_the_mean_size": 44.6, "mean_absolute_difference_in_changes_between_members_as_percent_of_their_mean_size": 138.9}, "RPBE against r²SCAN+rVV10": {"on_each_member's_sign": {"agree": 2, "disagree": 0}, "on_each_pair's_order": {"agree": 1, "disagree": 0}, "mean_difference": 0.315, "mean_absolute_difference_as_percent_of_the_mean_size": 112.5, "mean_absolute_difference_in_changes_between_members_as_percent_of_their_mean_size": 61.1}}}, {"quantity": "the saddle's energy from the gas, in eV", "methods_and_checks": [{"for": ["at two bonded surface atoms (bare Si and bare Si)"], "about": "Plane-wave PAW DFT on slabs in the DFT code, with no zero-point terms. A learned potential proposed the structures, r²SCAN+rVV10 converged them, and any other method is a single point on those. This sort of step missed our check against measurements. Against 3 measured activation energies of hydrides' and HCl's sticking on Si(001) and Ge(001), with zero-point terms added and the lowest of our mechanisms for each, r²SCAN+rVV10 was off by 0.33 eV on average (98% of their mean size), and too low in each. On the same structures the error was 0.26 eV (77%) in HSE06-D3(BJ), 0.21 eV (62%) in rev-vdW-DF2, 0.19 eV (57%) in RPBE. An apparent activation energy of sticking is only a rough measure of the saddle's energy from the gas. RPBE has no dispersion term, so can put a state that dispersion binds, as it does a large adsorbed molecule, far too high. The methods' agreement is therefore also counted without it. A value “on a cluster” is a hybrid's on the slab, corrected to the named method on a cluster that is cut from it, and so isn't independent of that hybrid's."}, {"for": ["at two top atoms that face each other across a trough (bare Si and bare Si)"], "about": "Plane-wave PAW DFT on slabs in the DFT code, with no zero-point terms. A learned potential proposed the structures, r²SCAN+rVV10 converged them, and any other method is a single point on those. This sort of step missed our check against measurements. Against 3 measured activation energies of hydrides' and HCl's sticking on Si(001) and Ge(001), with zero-point terms added and the lowest of our mechanisms for each, r²SCAN+rVV10 was off by 0.33 eV on average (98% of their mean size), and too low in each. On the same structures the error was 0.26 eV (77%) in HSE06-D3(BJ), 0.21 eV (62%) in rev-vdW-DF2, 0.19 eV (57%) in RPBE. An apparent activation energy of sticking is only a rough measure of the saddle's energy from the gas. RPBE has no dispersion term, so can put a state that dispersion binds, as it does a large adsorbed molecule, far too high. The methods' agreement is therefore also counted without it."}], "members": [{"member": "at two bonded surface atoms (bare Si and bare Si)", "r²SCAN+rVV10": -0.18, "CCSD(T) on a cluster": -0.14, "HSE06-D3(BJ)": -0.37, "rev-vdW-DF2": -0.17, "RPBE": 0.56, "ωB97M-V on a cluster": -0.27}, {"member": "at two top atoms that face each other across a trough (bare Si and bare Si)", "r²SCAN+rVV10": 0.07, "HSE06-D3(BJ)": -0.17, "rev-vdW-DF2": -0.17, "RPBE": 0.63}], "agreement": {"margin": 0.03, "all methods but CCSD(T) on a cluster and RPBE and ωB97M-V on a cluster": {"on_each_member's_sign": {"agree": 1, "disagree": 1}, "on_each_pair's_order": {"agree": 0, "disagree": 0, "too_close_to_tell": 1}}, "all methods": {"on_each_member's_sign": {"agree": 0, "disagree": 2}, "on_each_pair's_order": {"agree": 0, "disagree": 0, "too_close_to_tell": 1}}, "HSE06-D3(BJ) against r²SCAN+rVV10": {"on_each_member's_sign": {"agree": 1, "disagree": 1}, "on_each_pair's_order": {"agree": 1, "disagree": 0}, "mean_difference": -0.215, "mean_absolute_difference_as_percent_of_the_mean_size": 172.0, "mean_absolute_difference_in_changes_between_members_as_percent_of_their_mean_size": 20.0}, "rev-vdW-DF2 against r²SCAN+rVV10": {"on_each_member's_sign": {"agree": 1, "disagree": 1}, "on_each_pair's_order": {"agree": 0, "disagree": 0, "too_close_to_tell": 1}, "mean_difference": -0.115, "mean_absolute_difference_as_percent_of_the_mean_size": 100.0, "mean_absolute_difference_in_changes_between_members_as_percent_of_their_mean_size": 100.0}, "RPBE against r²SCAN+rVV10": {"on_each_member's_sign": {"agree": 1, "disagree": 1}, "on_each_pair's_order": {"agree": 1, "disagree": 0}, "mean_difference": 0.65, "mean_absolute_difference_as_percent_of_the_mean_size": 520.0, "mean_absolute_difference_in_changes_between_members_as_percent_of_their_mean_size": 72.0}}}, {"quantity": "the adsorption energy, in eV", "methods_and_checks": [{"for": ["at two bonded surface atoms (bare Si and bare Si)"], "about": "Plane-wave PAW DFT on slabs in the DFT code, with no zero-point terms. A learned potential proposed the structures, r²SCAN+rVV10 converged them, and any other method is a single point on those. This sort of step missed our check against measurements. Against 3 measured activation energies of hydrides' and HCl's sticking on Si(001) and Ge(001), with zero-point terms added and the lowest of our mechanisms for each, r²SCAN+rVV10 was off by 0.33 eV on average (98% of their mean size), and too low in each. On the same structures the error was 0.26 eV (77%) in HSE06-D3(BJ), 0.21 eV (62%) in rev-vdW-DF2, 0.19 eV (57%) in RPBE. An apparent activation energy of sticking is only a rough measure of the saddle's energy from the gas. RPBE has no dispersion term, so can put a state that dispersion binds, as it does a large adsorbed molecule, far too high. The methods' agreement is therefore also counted without it. A value “on a cluster” is a hybrid's on the slab, corrected to the named method on a cluster that is cut from it, and so isn't independent of that hybrid's."}, {"for": ["at two top atoms that face each other across a trough (bare Si and bare Si)"], "about": "Plane-wave PAW DFT on slabs in the DFT code, with no zero-point terms. A learned potential proposed the structures, r²SCAN+rVV10 converged them, and any other method is a single point on those. This sort of step missed our check against measurements. Against 3 measured activation energies of hydrides' and HCl's sticking on Si(001) and Ge(001), with zero-point terms added and the lowest of our mechanisms for each, r²SCAN+rVV10 was off by 0.33 eV on average (98% of their mean size), and too low in each. On the same structures the error was 0.26 eV (77%) in HSE06-D3(BJ), 0.21 eV (62%) in rev-vdW-DF2, 0.19 eV (57%) in RPBE. An apparent activation energy of sticking is only a rough measure of the saddle's energy from the gas. RPBE has no dispersion term, so can put a state that dispersion binds, as it does a large adsorbed molecule, far too high. The methods' agreement is therefore also counted without it."}], "members": [{"member": "at two bonded surface atoms (bare Si and bare Si)", "r²SCAN+rVV10": -0.37, "CCSD(T) on a cluster": -0.43, "HSE06-D3(BJ)": -0.54, "rev-vdW-DF2": -0.38, "RPBE": 0.22, "ωB97M-V on a cluster": -0.5}, {"member": "at two top atoms that face each other across a trough (bare Si and bare Si)", "r²SCAN+rVV10": -0.3, "HSE06-D3(BJ)": -0.45, "rev-vdW-DF2": -0.31, "RPBE": 0.16}], "agreement": {"margin": 0.03, "all methods but CCSD(T) on a cluster and RPBE and ωB97M-V on a cluster": {"on_each_member's_sign": {"agree": 2, "disagree": 0}, "on_each_pair's_order": {"agree": 1, "disagree": 0}}, "all methods": {"on_each_member's_sign": {"agree": 0, "disagree": 2}, "on_each_pair's_order": {"agree": 0, "disagree": 1}}, "HSE06-D3(BJ) against r²SCAN+rVV10": {"on_each_member's_sign": {"agree": 2, "disagree": 0}, "on_each_pair's_order": {"agree": 1, "disagree": 0}, "mean_difference": -0.16, "mean_absolute_difference_as_percent_of_the_mean_size": 47.8, "mean_absolute_difference_in_changes_between_members_as_percent_of_their_mean_size": 28.6}, "rev-vdW-DF2 against r²SCAN+rVV10": {"on_each_member's_sign": {"agree": 2, "disagree": 0}, "on_each_pair's_order": {"agree": 1, "disagree": 0}, "mean_difference": -0.01, "mean_absolute_difference_as_percent_of_the_mean_size": 3.0, "mean_absolute_difference_in_changes_between_members_as_percent_of_their_mean_size": 0.0}, "RPBE against r²SCAN+rVV10": {"on_each_member's_sign": {"agree": 0, "disagree": 2}, "on_each_pair's_order": {"agree": 0, "disagree": 1}, "mean_difference": 0.525, "mean_absolute_difference_as_percent_of_the_mean_size": 156.7, "mean_absolute_difference_in_changes_between_members_as_percent_of_their_mean_size": 185.7}}}, {"quantity": "the reaction energy, in eV", "methods_and_checks": [{"for": ["at two bonded surface atoms (bare Si and bare Si)"], "about": "Plane-wave PAW DFT on slabs in the DFT code, with no zero-point terms. A learned potential proposed the structures, r²SCAN+rVV10 converged them, and any other method is a single point on those. This sort of step missed our check against measurements. Against 3 measured activation energies of hydrides' and HCl's sticking on Si(001) and Ge(001), with zero-point terms added and the lowest of our mechanisms for each, r²SCAN+rVV10 was off by 0.33 eV on average (98% of their mean size), and too low in each. On the same structures the error was 0.26 eV (77%) in HSE06-D3(BJ), 0.21 eV (62%) in rev-vdW-DF2, 0.19 eV (57%) in RPBE. An apparent activation energy of sticking is only a rough measure of the saddle's energy from the gas. RPBE has no dispersion term, so can put a state that dispersion binds, as it does a large adsorbed molecule, far too high. The methods' agreement is therefore also counted without it. A value “on a cluster” is a hybrid's on the slab, corrected to the named method on a cluster that is cut from it, and so isn't independent of that hybrid's."}, {"for": ["at two top atoms that face each other across a trough (bare Si and bare Si)"], "about": "Plane-wave PAW DFT on slabs in the DFT code, with no zero-point terms. A learned potential proposed the structures, r²SCAN+rVV10 converged them, and any other method is a single point on those. This sort of step missed our check against measurements. Against 3 measured activation energies of hydrides' and HCl's sticking on Si(001) and Ge(001), with zero-point terms added and the lowest of our mechanisms for each, r²SCAN+rVV10 was off by 0.33 eV on average (98% of their mean size), and too low in each. On the same structures the error was 0.26 eV (77%) in HSE06-D3(BJ), 0.21 eV (62%) in rev-vdW-DF2, 0.19 eV (57%) in RPBE. An apparent activation energy of sticking is only a rough measure of the saddle's energy from the gas. RPBE has no dispersion term, so can put a state that dispersion binds, as it does a large adsorbed molecule, far too high. The methods' agreement is therefore also counted without it."}], "members": [{"member": "at two bonded surface atoms (bare Si and bare Si)", "r²SCAN+rVV10": -2.38, "CCSD(T) on a cluster": -2.47, "HSE06-D3(BJ)": -2.59, "rev-vdW-DF2": -2.21, "RPBE": -1.28, "ωB97M-V on a cluster": -2.48}, {"member": "at two top atoms that face each other across a trough (bare Si and bare Si)", "r²SCAN+rVV10": -2.31, "HSE06-D3(BJ)": -2.56, "rev-vdW-DF2": -2.36, "RPBE": -1.41}], "agreement": {"margin": 0.03, "all methods but CCSD(T) on a cluster and RPBE and ωB97M-V on a cluster": {"on_each_member's_sign": {"agree": 2, "disagree": 0}, "on_each_pair's_order": {"agree": 0, "disagree": 1}}, "all methods": {"on_each_member's_sign": {"agree": 2, "disagree": 0}, "on_each_pair's_order": {"agree": 0, "disagree": 1}}, "HSE06-D3(BJ) against r²SCAN+rVV10": {"on_each_member's_sign": {"agree": 2, "disagree": 0}, "on_each_pair's_order": {"agree": 0, "disagree": 0, "too_close_to_tell": 1}, "mean_difference": -0.23, "mean_absolute_difference_as_percent_of_the_mean_size": 9.8, "mean_absolute_difference_in_changes_between_members_as_percent_of_their_mean_size": 57.1}, "rev-vdW-DF2 against r²SCAN+rVV10": {"on_each_member's_sign": {"agree": 2, "disagree": 0}, "on_each_pair's_order": {"agree": 0, "disagree": 1}, "mean_difference": 0.06, "mean_absolute_difference_as_percent_of_the_mean_size": 4.7, "mean_absolute_difference_in_changes_between_members_as_percent_of_their_mean_size": 314.3}, "RPBE against r²SCAN+rVV10": {"on_each_member's_sign": {"agree": 2, "disagree": 0}, "on_each_pair's_order": {"agree": 0, "disagree": 1}, "mean_difference": 1.0, "mean_absolute_difference_as_percent_of_the_mean_size": 42.6, "mean_absolute_difference_in_changes_between_members_as_percent_of_their_mean_size": 285.7}}}]}